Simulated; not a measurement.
{"formula": "Sc6Co2Ir", "space_group": "Immm", "property": "orbital make-up of the electronic states", "method": {"name": "r²SCAN, with Löwdin's projections of the states", "program": "our DFT code", "known_error": "In our tests on 61 crystals, our DFT code and VASP agreed within 0.05 eV on a centre and 1 point on a share nine times in ten, but another choice of orbitals often changes a share by 10 to 60% of itself, and typically moves a centre by 0.1 eV, or by 0.3 for an early metal's d and 0.7 for a metal's p."}, "notes": ["Our DFT code projects the states on free atoms' orbitals, made orthogonal by Löwdin's method, and our own script averages over energy, so counts and shares are approximate.", "The values leave out spin–orbit coupling.", "The remaining notes are on the crystal's structure and ground state.", "r²SCAN puts the magnetic metals Cr, Fe and Co too low in energy beside many of their compounds, so one that has been made can seem unstable, most of all where that element is among its competing phases.", "r²SCAN can give a metal moments that are too large, or that the real one lacks, and can choose the wrong order."], "values": {"filled_shells": null, "shares_at_the_fermi_level_percent": null}, "structure": {"cell": {"a": 8.632, "b": 8.846, "c": 8.808}, "sites": [["Sc", "8l", 0, 0.1966, 0.1724], ["Sc", "8m", 0.3087, 0, 0.2567], ["Sc", "8n", 0.3205, 0.262, 0], ["Co", "4e", 0.1523, 0, 0], ["Co", "4i", 0, 0, 0.3802], ["Ir", "2b", 0, 0.5, 0.5], ["Ir", "2d", 0.5, 0, 0.5]], "relaxed_in": "r²SCAN", "starting_structure": "a calculated one from the Alexandria database"}, "ground_state": {"method": "r²SCAN", "program": "our DFT code", "energy_above_hull_meV_per_atom": 56, "magnetic_order": "antiferromagnetic"}, "notes_on_the_results": {"notes": ["A run for this analysis departs from the ground state's: a moment differs by 0.40 μB. So one of the two isn't converged, or they are in different states. For that reason its figures, which follow, don't count as the crystal's values. Filled states per atom, of the shells that this analysis covers, with their centre, and in brackets their mean energies around the 10% and the 90% mark: Sc 3d, 1.9 electrons at −1.59 eV (−3.34 to −0.20); Co 3d, 8.0 electrons at −1.70 eV (−2.87 to −0.72); Ir 5d, 8.1 electrons at −2.78 eV (−3.43 to −1.70). Energies are from the Fermi level, and states are counted down to −12 eV, or −17 for Sc 3d. A shell may have gaps between its marks, and a little weight in a distant band can pull either one far out. The d shell of Sc is wide enough to take in part of its neighbours' states, so its count can be too high.", "A run for this analysis departs from the ground state's: a moment differs by 0.40 μB. So one of the two isn't converged, or they are in different states. For that reason its figures, which follow, don't count as the crystal's values. States at the Fermi level, per eV and per atom of each element: Sc 3d 0.734, Co 3d 0.470 and Ir 5d 0.113. So the states there are 66% Sc 3d, 14% Co 3d, 2% Ir 5d and 19% in other orbitals. The d shell of Sc is wide enough to take in part of its neighbours' states, so its share can be too high. All the states, of both spins, per eV and atom: 0.744 at the Fermi level. Below it they average 0.963 over 0.3 eV and 1.050 over 1.5 eV, and above it 0.884 and 0.936. Within 1.5 eV of the Fermi level, and averaged over about 0.1 eV, that density is highest (1.65) at the upper end of that range. It is lowest (0.63) at +0.85 eV."]}, "run_times": {"this_property": ["Our DFT code, r²SCAN single point with density of states, 2 runs (36 atoms, 8×8×8 k-mesh for the density of states, spin-polarised): 14 min (4×4×4 k-mesh) and 16 min (252 k-points) on 16 vCPUs."]}}